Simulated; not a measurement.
{"formula": "CuHgSBr", "space_group": "Pmma", "property": "Bader charges", "method": {"name": "r²SCAN+rVV10, with Bader's analysis of the density", "program": "our DFT code", "known_error": "In our tests on over 100 crystals, our DFT code's and VASP's mean charges of an element differed by 0.01 e in the median, and by about 0.3 e at most, in perchlorates, where our DFT code's match a calculation with all the electrons."}, "notes": ["Sites are numbered by element in the order of the structure's list, and are given only where an element's atoms differ by 0.05 e or more.", "A Bader charge is not an oxidation state: in a salt it's usually smaller, and in an alloy it also counts how the atoms share the space.", "Our own script averages the atoms' charges, and gives any maximum of the density on a bond between two like atoms of a non-metal or metalloid to those atoms.", "The values leave out spin–orbit coupling.", "The remaining notes are on the crystal's structure and ground state.", "A measured crystal that otherwise matches it is reported with a distortion to a lower symmetry, which the calculated one lacks.", "r²SCAN binds monovalent Cu in halides too weakly against divalent Cu and the metal, by 0.3 to 0.5 eV for each Cu atom in our tests against measurement. So it makes the real CuCl, CuBr and CuI unstable, and halides with less Cu too stable.", "r²SCAN+rVV10 puts Cu's and Ag's filled d levels too high, so such a compound's gap is typically 0.6 to 1.1 eV too narrow, and can close."], "caution": "The crystal's structure or ground state is in some doubt; see the notes after the results.", "structure": {"cell": {"a": 10.061, "b": 4.048, "c": 9.225}, "sites": [["Cu", "4i", 0.075, 0, 0.293], ["Hg", "2b", 0, 0.5, 0], ["Hg", "2f", 0.25, 0.5, 0.7229], ["S", "4j", 0.0116, 0.5, 0.7408], ["Br", "2e", 0.25, 0, 0.0525], ["Br", "2e", 0.25, 0, 0.4748]], "relaxed_in": "r²SCAN+rVV10", "starting_structure": "a calculated one from the Materials Project"}, "values": {"mean_charges_e": {"Cu": 0.55, "Hg": 0.58, "S": -0.56, "Br": -0.58}, "charges_of_unlike_sites_e": {"Br1": -0.61, "Br2": -0.54}, "mean_basin_volumes_Å3": {"Cu": 15.3, "Hg": 23.7, "S": 23.2, "Br": 31.7}}, "ground_state": {"method": "r²SCAN+rVV10", "program": "our DFT code", "energy_above_hull_meV_per_atom": 26, "magnetic_order": "none"}, "notes_on_the_results": {"notes": ["The remaining notes are on the crystal's structure and ground state.", "Another structure of this formula, one from the Materials Project in space group Pbam, lies 9 meV per atom below the crystal."]}, "run_times": {"this_property": ["Our DFT code, r²SCAN+rVV10 single point with Bader charges (16 atoms, 108 k-points): 17 s on 16 vCPUs (AMD EPYC)."]}}